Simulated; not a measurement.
{"material": "Al0.75Sc0.25N with B on 8.33% of the cation sites, stress-free", "wanted": "its permittivity, stiffness and piezoelectric constants", "series": ["Wurtzites with 4 B on cation sites, in a cell of 48 formula units, stress-free: the host changes", "Al0.75Sc0.25N with n B on cation sites, in a cell of 48 formula units, stress-free: the number n changes", "Al0.75Sc0.25N with 4 X on cation sites, in a cell of 48 formula units, stress-free: the element X changes"], "method": "Plane-wave PAW DFT in our DFT code, at 0 K, in a neutral periodic cell of 48 formula units, Al32Sc12B4N48, with a smooth cutoff centred at 570 eV (510 in HSE06). Structures were searched with the learned potential PET-MAD, and relaxed on the forces of r²SCAN+rVV10. The cations are in one fixed quasi-random arrangement. The cell's a and c are relaxed, and it keeps its hexagonal shape. Values in r²SCAN, PBEsol, LDA and HSE06 are each relaxed again in that functional, on its own lattice. Gaps are between the last filled and the first empty level on four k-points that include Γ, after a search for lower electronic states. Optical permittivities and Born charges are by perturbation theory, on k-points that our DFT code refines. The ions' harmonic response, the stiffness and the Berry phases are by finite differences on the k-point (¼, ¼, ¼), and in HSE06 on those four points.", "definitions": "Permittivities are relative and at fixed strain, stiffnesses are at fixed field, and piezoelectric constants are the proper ones. All are those of one domain, with no part from moving walls, hopping defects or a change of phase. Axis 3 is c, from a cation to the anion that it bonds along c, and the tensors are averaged about it. d33f = e33/C33 and e31f = e31 − e33·C13/C33 are a clamped film's, kt² = e33²/(e33² + ε₀·ε33·C33), and the sound speed is the longitudinal one at open circuit. The effective polar frequency is that at which one vibration with all the Born charges' strength would give the ions' part of the permittivity. The shifts are means along axis 3, for a field or a strain along it, and linearity is tested only there. Coordinations are Hoppe's effective ones.", "known_errors": ["Mean errors of r²SCAN+rVV10 against measurements at room temperature, with marks that were set beforehand: undoped wurtzites' stiffness, 5% on 15 values (mark 10%); undoped wurtzites' piezoelectric constants, 17% on 6 values (mark 20%); undoped wurtzites' static permittivity, 8% on 5 values (mark 15%); AlScN's stiffness, 5% on 14 values (mark 10%) and 8% on 6 changes with doping (mark 50%); AlScN's piezoelectric constants e, 10% on 11 values (mark 20%) and 22% on 2 changes with doping (mark 50%); AlScN's piezoelectric constants d, 13% on 7 values (mark 30%); d33 in wurtzite alloys other than AlScN, 57% on 4 values (mark 30%), which misses; their gain in d33, 37% on 6 changes with doping (mark 50%); AlN alloys' coupling, 36% on 7 values (mark 30%) and 65% on 2 changes with doping (mark 50%), which misses; AlN alloys' sound speed, 6% on 5 values (mark 7%) and 20% on 3 changes with doping (mark 50%); AlN alloys' static permittivity, 19% on 8 values (mark 20%); wurtzites' optical permittivity, 12% on 11 values (mark 10%) and 37% on 5 changes with doping (mark 50%), which misses.", "For AlN and its alloys alone, the sizes were off by these amounts: static permittivity −35 to +15% (9 values); constants e −13 to +24% (14 values); constants d −22 to +28% (9 values); coupling −4 to +94% (7 values); stiffness −16 to +14% (19 values); optical permittivity −6 to −3% (3 values).", "Most alloys' measured values are films' or resonators', and laboratories differ by up to about half, so that error may not all be the method's. Strained films, GaN's piezoelectric constants and hosts other than AlN, GaN and ZnO weren't checked against measurements.", "Against denser k-meshes, in three alloys, the semilocal permittivities, stiffnesses and e33 moved by 0.2% at most, and the shears' e by under 2%.", "In 8 polar cells VASP, along our DFT code's patterns of shifts, differed on average by 12.6% in the ions' part of ε33, 1.2% in e33 and 0.3% in C33.", "In 12 nitride alloys, the standard deviation between two or three quasi-random arrangements was 0 to 8% in e33, 1 to 12% in d33f and 0 to 5% in ε33."], "phases": {"wurtzite": {"static_permittivity_33": {"r²SCAN+rVV10": 12.14, "r²SCAN": 12.16, "PBEsol": 13.02, "LDA": 12.81, "HSE06": 11.99}, "static_permittivity_11": {"r²SCAN+rVV10": 9.71, "r²SCAN": 9.72, "PBEsol": 10.4, "LDA": 10.25, "HSE06": 9.51}, "optical_permittivity_33": {"r²SCAN+rVV10": 5.09, "r²SCAN": 5.07, "PBEsol": 5.58, "LDA": 5.52, "HSE06": 4.85}, "optical_permittivity_11": {"r²SCAN+rVV10": 4.89, "r²SCAN": 4.87, "PBEsol": 5.34, "LDA": 5.3, "HSE06": 4.66}, "e33_C_per_m2": {"r²SCAN+rVV10": 2.25, "r²SCAN": 2.15, "PBEsol": 2.38, "LDA": 2.52, "HSE06": 2.24}, "e31_C_per_m2": {"r²SCAN+rVV10": -0.6, "r²SCAN": -0.57, "PBEsol": -0.59, "LDA": -0.61, "HSE06": -0.59}, "e15_C_per_m2": {"r²SCAN+rVV10": -0.26, "r²SCAN": -0.25, "PBEsol": -0.27, "LDA": -0.27, "HSE06": -0.26}, "d33_pm_per_V": {"r²SCAN+rVV10": 14.6, "r²SCAN": 13.6, "PBEsol": 17.8, "LDA": 18.9, "HSE06": 14.6}, "d31_pm_per_V": {"r²SCAN+rVV10": -5.4, "r²SCAN": -5.1, "PBEsol": -6.5, "LDA": -6.8, "HSE06": -5.4}, "d15_pm_per_V": {"r²SCAN+rVV10": -2.6, "r²SCAN": -2.4, "PBEsol": -2.8, "LDA": -2.8, "HSE06": -2.5}, "d33f_pm_per_V": {"r²SCAN+rVV10": 9.18, "r²SCAN": 8.68, "PBEsol": 10.81, "LDA": 11.27, "HSE06": 9.18}, "e31f_C_per_m2": {"r²SCAN+rVV10": -1.73, "r²SCAN": -1.63, "PBEsol": -1.88, "LDA": -2.03, "HSE06": -1.72}, "thickness_coupling_kt2_percent": {"r²SCAN+rVV10": 16.1, "r²SCAN": 14.8, "PBEsol": 18.2, "LDA": 20.0, "HSE06": 16.2}, "C33_GPa": {"r²SCAN+rVV10": 244, "r²SCAN": 248, "PBEsol": 220, "LDA": 224, "HSE06": 244}, "C11_GPa": {"r²SCAN+rVV10": 304, "r²SCAN": 303, "PBEsol": 284, "LDA": 297, "HSE06": 305}, "C12_GPa": {"r²SCAN+rVV10": 140, "r²SCAN": 137, "PBEsol": 135, "LDA": 144, "HSE06": 139}, "C13_GPa": {"r²SCAN+rVV10": 123, "r²SCAN": 121, "PBEsol": 119, "LDA": 126, "HSE06": 123}, "C44_GPa": {"r²SCAN+rVV10": 101, "r²SCAN": 101, "PBEsol": 94, "LDA": 98, "HSE06": 103}, "sound_speed_along_c_km_per_s": {"r²SCAN+rVV10": 9.36, "r²SCAN": 9.37, "PBEsol": 9.01, "LDA": 9.08, "HSE06": 9.36}, "gap_eV": {"r²SCAN+rVV10": 2.55, "r²SCAN": 2.57, "PBEsol": 2.19, "LDA": 2.15, "HSE06": 3.43}, "lattice_constants_A": {"r²SCAN+rVV10": [3.206, 4.957], "r²SCAN": [3.21, 4.969], "PBEsol": [3.211, 4.95], "LDA": [3.186, 4.903], "HSE06": [3.208, 4.955]}, "what_explains_them_in_r²SCAN+rVV10": {"c_over_a": 1.546, "mean_u": 0.3853, "least_and_most_buckling_of_a_column_A": [0.32, 0.89], "volume_per_cation_site_A3": 22.06, "density_g_per_cm3": 3.322, "by_element": {"Al": {"coordination": 3.9, "bond_A": 1.897, "bader_charge_e": 2.49, "born_charge_11_33_e": [2.62, 2.76], "shift_against_N_pm_per_MV_per_cm": 0.25, "shift_against_N_pm_per_percent_of_strain": 0.94}, "B": {"coordination": 2.9, "bond_A": 1.507, "bader_charge_e": 2.25, "born_charge_11_33_e": [2.18, 2.66], "shift_against_N_pm_per_MV_per_cm": 0.14, "shift_against_N_pm_per_percent_of_strain": 0.72}, "Sc": {"coordination": 4.0, "bond_A": 2.073, "bader_charge_e": 1.88, "born_charge_11_33_e": [3.05, 3.25], "shift_against_N_pm_per_MV_per_cm": 0.43, "shift_against_N_pm_per_percent_of_strain": 2.48}, "N": {"coordination": 3.2, "bond_A": 1.833, "bader_charge_e": -2.32, "born_charge_11_33_e": [-2.69, -2.87]}}, "largest_shear_stress_that_the_held_shape_leaves_GPa": 3.2, "effective_polar_frequency_11_33_per_cm": [605, 534], "ions'_part_of_the_permittivity_33": {"linear": 7.06, "between fields of ±1 MV/cm": 7.04}, "with_the_ions_clamped": {"e33_C_per_m2": -0.53, "C33_GPa": 414}, "ions'_part_of_e33_C_per_m2": {"linear": 2.78, "between strains of ±0.5%": 2.78}}}}, "changes": {"from": "AlN with Sc on 25% of the cation sites, stress-free", "the wurtzite phase's static permittivity along c": {"r²SCAN+rVV10": 0.17, "r²SCAN": 0.18, "PBEsol": 0.22, "LDA": 0.23, "HSE06": 0.13, "methods_agree_on_the_sign": "yes"}, "the wurtzite phase's e33, in C/m²": {"r²SCAN+rVV10": 0.0, "r²SCAN": -0.02, "PBEsol": 0.02, "LDA": 0.03, "HSE06": -0.03, "methods_agree_on_the_sign": "no"}, "the wurtzite phase's d33 with its plane clamped, in pm/V": {"r²SCAN+rVV10": 0.12, "r²SCAN": 0.02, "PBEsol": 0.26, "LDA": 0.43, "HSE06": -0.02, "methods_agree_on_the_sign": "too close to tell"}, "the wurtzite phase's thickness coupling kt², in %": {"r²SCAN+rVV10": 0.0, "r²SCAN": -0.2, "PBEsol": 0.2, "LDA": 0.5, "HSE06": -0.4, "methods_agree_on_the_sign": "no"}, "the wurtzite phase's C33, in GPa": {"r²SCAN+rVV10": -4, "r²SCAN": -3, "PBEsol": -4, "LDA": -6, "HSE06": -2, "methods_agree_on_the_sign": "yes"}}, "r²SCAN+rVV10_structure_of_the_wurtzite_phase": {"cell_A": [[9.618, 0.0, 0.0], [0.0, 11.106, 0.0], [0.0, 0.0, 9.913]], "fractional_positions": {"Al": "0.9998 0.9978 0.0011; 0.1685 0.2469 0.9988; 0.0016 0.1663 0.2488; 0.1585 0.4088 0.2432; 0.9931 0.0051 0.5048; 0.1553 0.2605 0.5041; 0.0033 0.1741 0.7532; 0.0069 0.4864 0.9752; 0.1545 0.9210 0.2612; 0.9832 0.4980 0.4953; 0.1510 0.7521 0.5020; 0.9769 0.6528 0.7438; 0.1562 0.9139 0.7487; 0.3323 0.1718 0.2609; 0.5008 0.4092 0.2499; 0.5137 0.2511 0.4962; 0.3300 0.4974 0.0046; 0.4908 0.7490 0.0008; 0.5049 0.9195 0.2598; 0.5061 0.7501 0.5087; 0.5036 0.9156 0.7479; 0.8480 0.2465 0.9903; 0.6747 0.1611 0.2545; 0.6742 0.0001 0.5064; 0.8368 0.2581 0.4972; 0.6866 0.1719 0.7437; 0.8376 0.7368 0.0043; 0.8389 0.9209 0.2558; 0.6700 0.5035 0.4996; 0.8257 0.7525 0.5003; 0.6655 0.6684 0.7551; 0.8397 0.9134 0.7502", "B": "0.2033 0.3895 0.7682; 0.9947 0.7133 0.2762; 0.8858 0.3945 0.7568; 0.6138 0.5296 0.0213", "Sc": "0.1406 0.7431 0.0032; 0.3310 0.9992 0.0035; 0.5150 0.2605 0.0001; 0.3316 0.9972 0.4871; 0.3379 0.1670 0.7339; 0.5108 0.4198 0.7483; 0.3202 0.6665 0.2508; 0.3250 0.4889 0.4918; 0.3227 0.6613 0.7405; 0.6751 0.9962 0.9901; 0.8356 0.4196 0.2239; 0.6680 0.6733 0.2381", "N": "0.9991 0.0031 0.1938; 0.1691 0.2433 0.1912; 0.9999 0.1682 0.4431; 0.1403 0.4146 0.4317; 0.9984 0.0082 0.6950; 0.1580 0.2731 0.6994; 0.0090 0.1592 0.9427; 0.1828 0.4063 0.9200; 0.0161 0.4843 0.1597; 0.1311 0.7546 0.2196; 0.9893 0.6722 0.4244; 0.1453 0.9141 0.4489; 0.9602 0.4932 0.6833; 0.1372 0.7488 0.6932; 0.9785 0.6476 0.9297; 0.1553 0.9169 0.9394; 0.3302 0.0007 0.2263; 0.5051 0.2415 0.2081; 0.3306 0.1868 0.4572; 0.5156 0.4124 0.4378; 0.3296 0.9838 0.6988; 0.5239 0.2423 0.6858; 0.3355 0.1752 0.9431; 0.5114 0.4494 0.9568; 0.3311 0.4820 0.1992; 0.4892 0.7651 0.1897; 0.3283 0.6773 0.4662; 0.5184 0.9115 0.4490; 0.3018 0.4727 0.7011; 0.5080 0.7553 0.6987; 0.3281 0.6614 0.9599; 0.5004 0.9048 0.9371; 0.6702 0.9961 0.2020; 0.8354 0.2360 0.1828; 0.6767 0.1637 0.4462; 0.8252 0.4182 0.4327; 0.6751 0.0015 0.7011; 0.8484 0.2656 0.6887; 0.6863 0.1726 0.9318; 0.8701 0.3923 0.9029; 0.6453 0.4998 0.1628; 0.8645 0.7532 0.2011; 0.6649 0.6690 0.4418; 0.8346 0.9180 0.4470; 0.6493 0.5236 0.6786; 0.8260 0.7523 0.6914; 0.6583 0.6546 0.9647; 0.8494 0.8987 0.9421"}}, "run_times": ["one phase's search with PET-MAD, and its r²SCAN+rVV10 relaxations in our DFT code, 2 runs (96 atoms): 271 to 345 s each on 8 vCPUs (AMD EPYC).", "r²SCAN+rVV10 relaxations and responses to fields and strains, for 1 phase, in our DFT code (96 atoms): 970 s on 16 vCPUs (Intel Xeon).", "the phases relaxed again in r²SCAN, in our DFT code, with steps from PET-MAD (96 atoms): 48 s on 8 vCPUs (AMD EPYC).", "r²SCAN relaxations and responses to fields and strains, for 1 phase, in our DFT code (96 atoms): 667 s on 16 vCPUs (AMD EPYC).", "the phases relaxed again in PBEsol, in our DFT code, with steps from PET-MAD (96 atoms): 60 s on 8 vCPUs (AMD EPYC).", "PBEsol relaxations and responses to fields and strains, for 1 phase, in our DFT code (96 atoms): 468 s on 16 vCPUs (AMD EPYC).", "the phases relaxed again in LDA, in our DFT code, with steps from PET-MAD (96 atoms): 57 s on 8 vCPUs (AMD EPYC).", "LDA relaxations and responses to fields and strains, for 1 phase, in our DFT code (96 atoms): 319 s on 16 vCPUs (AMD EPYC).", "HSE06 relaxations and responses to fields and strains, for 1 phase, in our DFT code (96 atoms): 141 s on one H200."]}